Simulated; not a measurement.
{"formula": "In6WO12", "space_group": "R-3", "property": "electronic permittivity and Born charges", "method": {"name": "HSE06 perturbation theory, with the ions held, on the structure from r²SCAN", "program": "dft", "known_error": "In our tests of HSE06 on 19 crystals without moments, the electronic permittivity was typically 2% from the measured one, and at worst 35% too low."}, "notes": ["The indices and the reflectance, at normal incidence, hold well below the gap and above the vibrations, and the polarisability is by Clausius and Mossotti's relation. A single permittivity is a mean over directions, and the single index and the reflectance follow from the mean electronic permittivity. The principal indices are listed lowest first, and the birefringence is their spread.", "Tensors have x along a and y in the plane of a and b, and a Born tensor is that of the atom at its site's listed position, with a row for each direction of the field. An element's sites are numbered in the structure's order.", "The structure's stability wasn't tested in HSE06.", "The values leave out spin–orbit coupling.", "The remaining notes are on the crystal's structure and ground state.", "The gap in r²SCAN is typically 20 to 30% too narrow, by our tests."], "structure": {"cell": {"a": 9.518, "c": 8.95}, "sites": [["In", "18f", 0.0331, 0.2493, 0.6442], ["W", "3a", 0, 0, 0], ["O", "18f", 0.0167, 0.1766, 0.8813], ["O", "18f", 0.0193, 0.2186, 0.3945]], "relaxed_in": "r²SCAN", "starting_structure": "a measured one from the Crystallography Open Database"}, "values": {"electronic_permittivity": 4.49, "refractive_index": 2.12, "principal_refractive_indices": [2.083, 2.138, 2.138], "birefringence": 0.055, "reflectance_below_the_gap": 0.129, "electronic_polarisability_Å3_per_formula_unit": 30.1, "electronic_permittivity_tensor": [[4.57, 0, 0], [0, 4.57, 0], [0, 0, 4.34]], "born_charges_e": [{"site": "In", "mean": 3.57, "tensor": [[3.41, 0.31, -0.02], [0.21, 3.7, -0.47], [-0.17, 0.02, 3.6]]}, {"site": "W", "mean": 8.3, "tensor": [[8.82, -0.25, 0], [0.25, 8.82, 0], [0, 0, 7.25]]}, {"site": "O1", "mean": -2.73, "tensor": [[-2.15, 1.02, -0.49], [0.93, -3.32, 1.13], [-0.59, 1.27, -2.72]]}, {"site": "O2", "mean": -2.23, "tensor": [[-2.35, -0.24, -0.14], [-0.13, -2.23, -0.01], [0.04, -0.09, -2.1]]}]}, "ground_state": {"method": "r²SCAN", "program": "dft", "energy_above_hull_meV_per_atom": 7, "magnetic_order": "none"}, "notes_on_the_results": {"notes": ["The field's k-mesh was a little too coarse. So the response is corrected by two thirds of the change that r²SCAN shows from that mesh to a converged one, since HSE06's electronic permittivity changed by about that share in our tests. Uncorrected, its mean is 4.46."]}, "run_times": {"this_property": ["HSE06 single point (19 atoms, 3×3×3 k-mesh): 22 s on 16 vCPUs (AMD EPYC).", "HSE06 DFPT permittivity and Born charges with their ground state (19 atoms, 3×3×3 k-mesh): 5.1 min on 16 vCPUs (AMD EPYC).", "r²SCAN DFPT permittivity and Born charges with their ground state, 2 runs (19 atoms): 26 s (3×3×3 k-mesh) and 2.8 min (81 k-points, 200-point k-mesh for the field's response in a reduced basis) on 16 vCPUs (AMD EPYC).", "Together these used 2.3 vCPU-hours."]}}